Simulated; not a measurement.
{"formula": "BaHg2F6", "space_group": "P-31m", "property": "Bader charges", "method": {"name": "r²SCAN, with Bader's analysis of the density", "program": "our DFT code", "known_error": "In our tests on over 100 crystals, our DFT code's and VASP's mean charges of an element differed by 0.01 e in the median, and by about 0.3 e at most, in perchlorates, where our DFT code's match a calculation with all the electrons."}, "notes": ["A Bader charge is not an oxidation state: in a salt it's usually smaller, and in an alloy it also counts how the atoms share the space.", "Our own script averages the atoms' charges, and gives any maximum of the density on a bond between two like atoms of a non-metal or metalloid to those atoms.", "The values leave out spin–orbit coupling.", "The remaining notes are on the crystal's structure and ground state.", "The gap of a halide in r²SCAN is typically 25 to 35% too narrow, by our tests.", "With spin–orbit coupling a gap in r²SCAN is usually too narrow, so it needn't be nearer the real one than the gap without."], "values": {"mean_charges_e": {"Ba": 1.76, "Hg": 1.32, "F": -0.73}, "mean_basin_volumes_Å3": {"Ba": 27.0, "Hg": 18.7, "F": 17.4}}, "structure": {"cell": {"a": 6.069, "c": 5.43}, "sites": [["Ba", "1a", 0, 0, 0], ["Hg", "2d", "1/3", "2/3", 0.5], ["F", "6k", 0.3507, 0, 0.2789]], "relaxed_in": "r²SCAN", "starting_structure": "a calculated one from the Alexandria database"}, "ground_state": {"method": "r²SCAN", "program": "our DFT code", "energy_above_hull_meV_per_atom": 75, "magnetic_order": "none"}, "notes_on_the_results": {"notes": ["The basins leave out 2% of the cell, where the density is under 0.001 electrons per bohr³."]}, "run_times": {"this_property": ["Our DFT code, r²SCAN single point with Bader charges (9 atoms, 252 k-points): 8 s on 4 vCPUs (Intel Xeon)."]}}